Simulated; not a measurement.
{"step": "MoCl5* → MoCl4* + Cl*", "covered_by": "CH3*, 8 in the cell, or 5.9 a nm²", "face": "Mo₃Si(110)", "about": "Part of a network of reactions for the thermal atomic layer deposition of Mo3Si on itself. The slab was cut from the crystal at rev-vdW-DF2's lattice (a = 4.891 Å), and is 6.7 Å thick, with its lowest 44% of atoms held and Si outermost. In rev-vdW-DF2 it had the lowest surface energy of 15 endings of 5 low-index faces that aren't polar, each in its smallest cell, at chemical potentials midway between those of the film's equilibria with its two neighbouring solids. In rev-vdW-DF2's tests of this slab with Cl, CO and an adatom, a finer k-mesh than the energies' moved an energy of adsorption by up to 0.008 eV (0.5%), a wider cell (where the site was the same) by 0.005 eV (0.3%), and more held layers by 0.05 eV (3.1%), where the percentages are of those energies' mean size.", "method": "Plane-wave PAW DFT in our DFT code. rev-vdW-DF2 made the structures and vibrations, from starts that learned potentials proposed, and r²SCAN+rVV10, optB88-vdW and RPBE are single points on those structures. optB88-vdW is close kin to rev-vdW-DF2, so their agreement shows little. RPBE has no dispersion, so it binds large fragments too weakly, to the slab and to each other. A star marks what is adsorbed. Energies are electronic, with no zero-point energy unless they say so. PET-MAD ran with D3 dispersion. The slab is Mo48Si24, with its lowest 32 atoms held, in a cell of 1.35 nm² by 25 Å, with a dipole correction. Its k-mesh is 2×2 shifted for structures and 3×3 shifted for energies, which are extrapolated from a Gaussian smearing of 0.2 eV. Each energy had a search for lower electronic states. rev-vdW-DF2's also tested for a magnet, and the other methods have spin only where it found one. In a bond or a structure the slab's atoms are marked (s) and the layer's (l), and z is from the slab's highest atom under the layer alone. Atoms count as bonded within 1.22 times the sum of their covalent radii plus 0.1 Å, and hollows of different stacking aren't told apart. Wavenumbers are with the slab held still, so by the reduced mass the stretch of a bond to one of its atoms is too low, by up to about half where that atom is much the lighter. The layer is held still too, so the stretch of a heavy atom's bond to one of its light atoms can be several times too low. The layer's copies are spectators, and whatever the equation names is added to them. Every structure has that same count, which stay whole on the slab but are arranged anew, and its energy is taken against the layer alone, as its own search arranged it, which needn't be the lowest way. What is added can squeeze the spectators into the rest of a small cell, which can cost more than on a wide face at this coverage. Only a metal atom that is added, bare or in a complex, may bond to spectators, and not if one of its ligands is their like. Any other bond to one counts as another species, and so as another step. Whether such a layer would form, or last at a process's temperature, isn't tested here. Each reactant and product is at its lowest found, in a cell of its own with the whole layer. But MoCl5* was sought by landing the free molecule, so a lower form may lie behind a barrier. A path may pass through such a form, and the values still count from the given one.", "the_layer_alone_in_rev-vdW-DF2": {"copies_by_their_bonds": {"C to 1 Si": 8}}, "search": "The learned potential PET-MAD began 18 scans and 40 guesses with the bonds half made, tried tops in 64 further arrangements of the spectators, and refined the lowest. DFT tried 2 of its lowest paths, and a lower one may exist. Moves between sites, of the spectators too, are taken to be faster than the step.", "known_errors": ["Against 15 barriers of small molecules on Ru, Rh, Ir and NiAl, derived from measurements (three are those of functionals that match molecular beams, one of them RPBE), the mean absolute error was 0.41 eV (46% of the mean size) in rev-vdW-DF2, 0.50 (55%) in r²SCAN+rVV10, 0.35 (39%) in optB88-vdW and 0.16 (18%) in RPBE. On average rev-vdW-DF2 put the 7 from the gas 0.56 eV (77%) too low, the 5 splittings on the surface 0.29 eV (31%) too low and the 3 recombinations 0.28 eV (22%) too high. In rev-vdW-DF2, 29 differences between them of over 0.2 eV (0.87 on average) were 58% off, and 86% had the right sign. So rev-vdW-DF2 missed our pass mark (0.2 eV and 25%, with differences under 50% off and 85% right in sign). RPBE met it. Trends between faces are barely tested. No measured case had a halogen, a precursor or a large ligand, or was on Mo or a silicide.", "In all 26 whole reactions that were checked against tabulated enthalpies (of metal halides, carbonyls and RuO₄), all four methods put the way from the gaseous precursor to the film too far uphill, by a mean 1.6 to 1.9 eV a molecule (47% to 57% of the mean size). Their spread doesn't show this error, and how it's shared among the steps is unknown.", "That check is of clean faces. Among spectators only two values were checked, water's binding among O on Ru and CO's barrier to burning among O on Rh (with 0.44 of a layer, against the measured 0.5), and the mean absolute error was 0.18 eV (20% of the mean size) in rev-vdW-DF2, 0.33 (37%) in r²SCAN+rVV10, 0.18 (21%) in optB88-vdW and 0.27 (30%) in RPBE. These are too few for a pass.", "A lower arrangement may exist. A fragment that is no step's reactant has seldom had such a start.", "Of 161 random states and tops on covered faces, a search twice as long from another seed found one lower by over 0.1 eV for 29 (18%), by 1.12 eV at most, and only a higher one for 25. It found one for 1 of the 2 that had none.", "In 14 random cases with no spin in the narrower cells, VASP's r²SCAN+rVV10 gave the saddles' heights over their two ends within 0.008 eV of this program's on average (1.0% of their mean size), and 0.04 eV at worst."], "outcome": "The top is a saddle that was converged on DFT's forces, with a negative curvature along its mode. DFT relaxations from its two sides gave the structures before and after it. Those could stop at 0.05 eV/Å, so either may be a shelf and no true minimum.", "top_above_the_reactants_eV": {"covered": {"rev-vdW-DF2": 0.44, "r²SCAN+rVV10": 0.48, "optB88-vdW": 0.49, "RPBE": 0.44, "range": "0.05 eV, 11% of their mean size (0.05 eV without RPBE)"}, "clean": {"rev-vdW-DF2": 0.19, "r²SCAN+rVV10": 0.35, "optB88-vdW": 0.14, "RPBE": 0.27}}, "top_above_the_free_molecule_eV": {"covered": {"rev-vdW-DF2": -1.93, "r²SCAN+rVV10": -2.23, "optB88-vdW": -1.84, "RPBE": 1.35, "range": "3.58 eV, 195% of their mean size (0.39 eV without RPBE)", "signs": "differ, but only by RPBE's"}, "clean": {"rev-vdW-DF2": -3.53, "r²SCAN+rVV10": -3.54, "optB88-vdW": -3.5, "RPBE": -1.74}}, "rise_of_the_top_from_the_clean_face_eV": {"rev-vdW-DF2": 1.59, "r²SCAN+rVV10": 1.31, "optB88-vdW": 1.66, "RPBE": 3.1, "range": "1.79 eV, 93% of their mean size (0.35 eV without RPBE)", "signs": "agree"}, "entrance": "PET-MAD pressed the molecule through the layer onto the slab and lifted it off in several ways, and DFT relaxed only the highest point of the lowest one or two, with the height of its centre held and springs that keep its bonds from stretching far, which can raise it. A point whose layer then moved by over 0.8 Å is passed over, so the easiest way in may be lower. It lay 4.3 Å from the slab, and at -0.58 eV against the free molecule in rev-vdW-DF2. So no clear barrier over the gas was seen, but the potential may hide one further in. The layer moved by up to 0.3 Å in that relaxation, so a point further in may lie higher.", "rates": {"about": "By transition-state theory, at kT/h over the highest in free energy of the top and the two sides, with no tunnelling, diffusion or count of equivalent paths. Where two fragments meet, a constant is per site, and is to be multiplied by both coverages. The adsorbate's atoms vibrate harmonically on a rigid slab, with imaginary modes and those under 50 cm⁻¹ raised to that, which understates the entropy of what is loosely bound. They leave out the layer's own vibrations and the entropy of its arrangements. The products apart have no energy here, so no rise to them is counted.", "°C": [200, 300, 400], "forward": {"rev-vdW-DF2_zero_point_change_to_the_top_eV": -0.02, "rev-vdW-DF2_prefactor_over_the_top_at_300_°C_per_s": "8.6e+12", "log10_rate_constant_per_s": {"rev-vdW-DF2": [8.5, 9.3, 9.8], "r²SCAN+rVV10": [8.0, 8.9, 9.5], "optB88-vdW": [7.9, 8.8, 9.5], "RPBE": [8.4, 9.2, 9.8], "range": [0.6, 0.5, 0.3], "range_without_RPBE": [0.6, 0.5, 0.3]}}, "from_the_gas": {"about": "Of an ideal gas that is trapped at every collision, and then either leaves or takes this step, on 15 sites a nm². It assumes a free way to where the path begins, which may be a ready hole in the layer, so the real chance may be orders of magnitude lower.", "collisions_per_site_and_s_at_10_Pa": [4900.0, 4400.0, 4100.0], "log10_chance_per_collision_if_the_way_in_is_free": {"rev-vdW-DF2": [0.0, 0.0, 0.0], "r²SCAN+rVV10": [0.0, 0.0, 0.0], "optB88-vdW": [0.0, 0.0, 0.0], "RPBE": [-21.9, -19.1, -17.2], "range": [21.9, 19.1, 17.2], "range_without_RPBE": [0.0, 0.0, 0.0]}}}, "in_rev-vdW-DF2": {"apart": {"MoCl5*": "Mo to 3 Mo and 1 Si; Cl to 1 Mo (×3); Cl to 1 Si"}, "along_the_path": {"before": {"eV_against_the_top_on_the_structures_mesh": -0.42, "parting_Mo1–Cl6_Å": 2.44, "bonded": "Mo to 3 Mo and 1 Si; Cl to 1 Mo (×3)"}, "top": {"eV_against_the_top_on_the_structures_mesh": 0.0, "parting_Mo1–Cl6_Å": 3.53, "bonded": "Mo to 2 Mo and 1 Si; Cl to 1 Mo (×3)"}, "after": {"eV_against_the_top_on_the_structures_mesh": -0.36, "parting_Mo1–Cl6_Å": 4.27, "bonded": "Mo to 2 Mo and 2 Si; Cl to 1 Si; Cl to 1 Mo and 1 Si; Cl to 1 Mo (×2); Mo to a spectator's C; Mo to a spectator's H"}}, "at_the_top": {"bonds_to_the_slab_Å": {"Mo1–Si(s)": [2.47], "Mo1–Mo(s)": [2.85, 2.95], "Cl4–Mo(s)": [2.51], "Cl5–Mo(s)": [2.5], "Cl6–Mo(s)": [2.38]}, "own_bonds_Å": {"Mo1–Cl2": 2.34, "Mo1–Cl3": 2.41, "Mo1–Cl4": 2.32, "Mo1–Cl5": 2.35}, "bader_charge_e": -1.35, "bader_charges_e": {"Mo1": 1.21, "Cl2": -0.47, "Cl3": -0.54, "Cl4": -0.5, "Cl5": -0.51, "Cl6": -0.55}, "work_function_eV": {"the_layer_alone": 4.34, "with_it": 5.24}, "moment_of_the_cell_μB": 0.54, "wavenumbers_cm-1": "39i 65 72 97 115 123 144 148 152 171 185 218 231 270 280 321 340 365", "to_the_nearest_spectators_Å": ["Cl2–H(l) 2.44", "Cl6–H(l) 2.46", "Cl2–H(l) 2.46"], "structure_Å": "Mo1 0.00 0.00 1.80; Cl2 -0.61 -2.11 2.60; Cl3 0.14 0.52 4.15; Cl4 -2.21 0.70 1.90; Cl5 2.17 0.89 1.80; Cl6 2.40 -2.58 1.69; Mo(s) -1.57 0.51 -0.52; Mo(s) 1.54 0.74 -0.61; Si(s) 0.02 -1.51 -0.15; Mo(s) 2.38 -2.46 -0.69; H(l) -1.70 -4.14 1.79; H(l) 4.17 -0.94 2.17; H(l) -3.04 -2.41 2.32"}}, "notes": ["In RPBE the reactant lies above the free molecule at this structure, so barriers and rates from that state mean little there."], "doubts": ["Some of these results are doubtful; see the notes after them."], "notes_on_the_results": {"doubts": ["On PET-MAD 14 of 112 starts of MoCl5* on the clean face broke up, so it may split as it lands. Its state is only the lowest that stayed whole."]}, "run_times": ["a search for a fragment's layers with the learned potential PET-MAD (168 atoms): 8,028 s on 16 vCPUs (AMD EPYC).", "anneals by molecular dynamics, and relaxations with a learned potential, and not DFT (104 atoms): 115 s on one shared H100.", "relaxations with a learned potential, and not DFT (104 atoms): 2 s on one shared H100.", "rev-vdW-DF2 relaxation of a slab in our DFT code, 5 runs (104 atoms): 123 to 300 s each on 16 vCPUs (AMD EPYC, Intel Xeon).", "rev-vdW-DF2 single point on a slab in our DFT code, with a search for lower electronic states, 3 runs (104 atoms): 43 to 635 s each on 16 vCPUs (AMD EPYC, Intel Xeon).", "a search for a fragment's poses with the learned potential PET-MAD (78 atoms): 893 s on 16 vCPUs (AMD EPYC).", "a search for a step's saddles with the learned potential PET-MAD, 2 runs (78 to 110 atoms): 878 to 2,230 s each on 16 vCPUs (AMD EPYC).", "a search for a fragment's poses among spectators with the learned potential PET-MAD (110 atoms): 964 s on 16 vCPUs (AMD EPYC).", "rev-vdW-DF2 search for a saddle and its ends in our DFT code, with the learned potential PET-MAD choosing the steps (110 atoms): 2,190 s on 16 vCPUs (Intel Xeon).", "r²SCAN+rVV10 single point on a slab in our DFT code, with a search for lower electronic states (104 atoms): 167 s on 16 vCPUs (AMD EPYC).", "optB88-vdW single point on a slab in our DFT code, with a search for lower electronic states (104 atoms): 66 s on 16 vCPUs (AMD EPYC).", "RPBE single point on a slab in our DFT code, with a search for lower electronic states (104 atoms): 99 s on 16 vCPUs (Intel Xeon).", "rev-vdW-DF2 single point on a slab in our DFT code, with a search for lower electronic states (110 atoms): 452 s on 32 vCPUs (Intel Xeon).", "r²SCAN+rVV10 single point on a slab in our DFT code, with a search for lower electronic states (110 atoms): 637 s on 32 vCPUs (Intel Xeon).", "optB88-vdW single point on a slab in our DFT code, with a search for lower electronic states (110 atoms): 159 s on 32 vCPUs (AMD EPYC).", "RPBE single point on a slab in our DFT code, with a search for lower electronic states (110 atoms): 271 s on 32 vCPUs (Intel Xeon).", "rev-vdW-DF2 force constants of an adsorbate by finite differences in our DFT code (110 atoms): 1,678 s on 16 vCPUs (Intel Xeon)."]}